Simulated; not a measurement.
{"formula": "NiSbAsO6", "space_group": "P-31c", "property": "orbital make-up of the electronic states", "method": {"name": "r²SCAN+U (U = 2.4 eV on Ni), with Löwdin's projections of the states", "program": "our DFT code", "known_error": "In our tests on eleven compounds of Cr to Ni, VASP's U, which acts on other orbitals than our DFT code's, gave the d states 1 to 9 points more of the valence edge, in one made the lowest empty state another band's, and moved the d states' centre up by up to 0.4 eV and the anion's p down by up to 0.6 in the five where those were compared, while another choice of orbitals often changes a share by 10 to 60% of itself."}, "notes": ["Our DFT code projects the states on free atoms' orbitals, made orthogonal by Löwdin's method, and our own script averages over energy, so counts and shares are approximate.", "A shell's centre is the mean energy of the middle 80% of its filled states, over all its element's atoms, and its marks are the means around their 10% and 90% points. Its count includes its share of the bonds, so a formally empty shell has one too.", "What a shell has below the lowest energy that is counted, as in the 2s bands of N, O and F, is left out, so its count can be short.", "Energies are from the valence-band top, and states are counted down to −12 eV, or −17 for Sb 5s and As 4s. A shell may have gaps between its marks, so its centre is a mean and needn't be a level. Weight in a distant band can pull a mark far out, and the centre too.", "The U lowers the filled states of the shell that it acts on and raises the empty ones, so these figures depend on its size.", "The shares of the highest filled and the lowest empty state are means over any states that are degenerate with them. Those within 0.3 eV can differ, since a flatter band nearby can outweigh that state.", "These states are calculated without spin–orbit coupling, which would split Sb 5p.", "The remaining notes are on the crystal's structure and ground state.", "In our tests on oxides of divalent Mn or Ni, the gap in r²SCAN with a U was mostly too narrow, by up to 1.8 eV.", "r²SCAN+U can choose the wrong magnetic order, or give one to a crystal that really has none."], "caution": "Some of these results are doubtful; see the notes after them.", "structure": {"cell": {"a": 4.982, "c": 8.853}, "sites": [["Ni", "2b", 0, 0, 0], ["Sb", "2c", "1/3", "2/3", 0.25], ["As", "2d", "2/3", "1/3", 0.25], ["O", "12i", 0.0215, 0.3665, 0.6335]], "relaxed_in": "r²SCAN+U (U = 2.4 eV on Ni)", "starting_structure": "a calculated one from the Alexandria database"}, "values": {"filled_shells": {"Ni 3d": {"electrons_per_atom": 8.2, "centre_eV": -2.55, "lower_mark_eV": -4.8, "upper_mark_eV": -1.0}, "Sb 5s": {"electrons_per_atom": 0.7, "centre_eV": -8.26, "lower_mark_eV": -10.3, "upper_mark_eV": -6.3}, "Sb 5p": {"electrons_per_atom": 1.1, "centre_eV": -4.86, "lower_mark_eV": -6.5, "upper_mark_eV": -2.5}, "As 4s": {"electrons_per_atom": 0.7, "centre_eV": -9.71, "lower_mark_eV": -10.5, "upper_mark_eV": -7.5}, "As 4p": {"electrons_per_atom": 1.1, "centre_eV": -5.6, "lower_mark_eV": -6.5, "upper_mark_eV": -3.4}, "O 2p": {"electrons_per_atom": 5.0, "centre_eV": -2.88, "lower_mark_eV": -6.7, "upper_mark_eV": -0.6}}, "shares_within_0.3_eV_of_the_valence_band_top_percent": {"O 2p": 89, "Ni 3d": 9, "the rest": 1}, "shares_within_0.3_eV_of_the_conduction_band_bottom_percent": {"O 2p": 20, "Sb 5s": 19, "As 4s": 16, "the rest": 45}, "shares_of_the_highest_filled_state_percent": {"O 2p": 87, "Ni 3d": 11, "the rest": 1}, "shares_of_the_lowest_empty_state_percent": {"Sb 5s": 19, "As 4s": 16, "O 2p": 16, "the rest": 49}}, "ground_state": {"method": "r²SCAN+U", "program": "our DFT code", "energy_above_hull_meV_per_atom": 63, "magnetic_order": "antiferromagnetic"}, "notes_on_the_results": {"notes": ["The rest of the states lies in shells that aren't named, such as most elements' outer s, or in no orbital, as between the atoms. At the conduction-band bottom it is so large that the named shells are a poor description. Most metals' empty p shells aren't projected on, so their neighbours' counts and shares take in part of that weight."]}, "run_times": {"this_property": ["Our DFT code, r²SCAN+U single point with density of states (18 atoms, 108 k-points, 1,183-point k-mesh for the density of states, spin-polarised): 47 s on 16 vCPUs (AMD EPYC)."]}}